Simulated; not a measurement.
{"step": "Ru(Me-amd)2(CO)2* + O* → Ru(CH3NC(CH3)NCH2)(Me-amd)(CO)2* + OH*", "covered_by": "O*, 8 in the cell, or 5.0 a nm²", "abbreviations": {"Me-amd": "N,N'-dimethylacetamidinate, C4H9N2"}, "face": "Ru(0001)", "about": "Part of a network of reactions for the thermal atomic layer deposition of Ru on itself. The slab was cut from the crystal at rev-vdW-DF2's lattice (a = 2.711, c = 4.276 Å), and is 6.4 Å thick, with its lowest 50% of atoms held. In rev-vdW-DF2's tests of this slab with Cl, CO and an adatom, a finer k-mesh than the energies' moved an energy of adsorption by up to 0.01 eV (0.5%), a wider cell (where the site was the same) by 0.01 eV (0.6%), and more held layers by 0.07 eV (3.3%), where the percentages are of those energies' mean size.", "method": "Plane-wave PAW DFT in our DFT code. rev-vdW-DF2 made the structures and vibrations, from starts that learned potentials proposed, and r²SCAN+rVV10, optB88-vdW and RPBE are single points on those structures. optB88-vdW is close kin to rev-vdW-DF2, so their agreement shows little. RPBE has no dispersion, so it binds large fragments too weakly, to the slab and to each other. A star marks what is adsorbed. Energies are electronic, with no zero-point energy unless they say so. PET-MAD ran with D3 dispersion. The slab is Ru100, with its lowest 50 atoms held, in a cell of 1.59 nm² by 25 Å, with a dipole correction. Its k-mesh is 2×2 shifted for structures and 3×3 shifted for energies, which are extrapolated from a Gaussian smearing of 0.2 eV. Each energy had a search for lower electronic states. rev-vdW-DF2's also tested for a magnet, and the other methods have spin only where it found one. In a bond or a structure the slab's atoms are marked (s) and the layer's (l), and z is from the slab's highest atom under the layer alone. Atoms count as bonded within 1.22 times the sum of their covalent radii plus 0.1 Å, and hollows of different stacking aren't told apart. Wavenumbers are with the slab held still, so by the reduced mass the stretch of a bond to one of its atoms is too low, by up to about half where that atom is much the lighter. The layer is held still too, so the stretch of a heavy atom's bond to one of its light atoms can be several times too low. The layer's copies are spectators, and whatever the equation names is added to them. Every structure has that same count, which stay whole on the slab but are arranged anew, and its energy is taken against the layer alone, as its own search arranged it, which needn't be the lowest way. What is added can squeeze the spectators into the rest of a small cell, which can cost more than on a wide face at this coverage. Only a metal atom that is added, bare or in a complex, may bond to spectators, and not if one of its ligands is their like. Any other bond to one counts as another species, and so as another step. Whether such a layer would form, or last at a process's temperature, isn't tested here. Each reactant and product is at its lowest found, in a cell of its own with the whole layer. But Ru(Me-amd)2(CO)2* was sought by landing the free molecule, so a lower form may lie behind a barrier. A path may pass through such a form, and the values still count from the given one.", "the_layer_alone_in_rev-vdW-DF2": {"copies_by_their_bonds": {"O to 3 Ru": 8}}, "search": "The learned potential PET-MAD began 18 scans and 40 guesses with the bonds half made, tried tops in 112 further arrangements of the spectators, and refined the lowest. A further search put DFT's top on the clean face among the spectators. Another search began from a low pose of Ru(Me-amd)2(CO)2* that DFT had relaxed. DFT tried only the lowest few paths, and a lower one may exist. Moves between sites, of the spectators too, are taken to be faster than the step.", "known_errors": ["Against 15 barriers of small molecules on Ru, Rh, Ir and NiAl, derived from measurements (three are those of functionals that match molecular beams, one of them RPBE), the mean absolute error was 0.41 eV (46% of the mean size) in rev-vdW-DF2, 0.50 (55%) in r²SCAN+rVV10, 0.35 (39%) in optB88-vdW and 0.16 (18%) in RPBE. On average rev-vdW-DF2 put the 7 from the gas 0.56 eV (77%) too low, the 5 splittings on the surface 0.29 eV (31%) too low and the 3 recombinations 0.28 eV (22%) too high. In rev-vdW-DF2, 29 differences between them of over 0.2 eV (0.87 on average) were 58% off, and 86% had the right sign. So rev-vdW-DF2 missed our pass mark (0.2 eV and 25%, with differences under 50% off and 85% right in sign). RPBE met it. Trends between faces are barely tested. No measured case had a halogen, a precursor or a large ligand, or was on Mo or a silicide.", "In all 26 whole reactions that were checked against tabulated enthalpies (of metal halides, carbonyls and RuO₄), all four methods put the way from the gaseous precursor to the film too far uphill, by a mean 1.6 to 1.9 eV a molecule (47% to 57% of the mean size). Their spread doesn't show this error, and how it's shared among the steps is unknown.", "That check is of clean faces. Among spectators only two values were checked, water's binding among O on Ru and CO's barrier to burning among O on Rh (with 0.44 of a layer, against the measured 0.5), and the mean absolute error was 0.18 eV (20% of the mean size) in rev-vdW-DF2, 0.33 (37%) in r²SCAN+rVV10, 0.18 (21%) in optB88-vdW and 0.27 (30%) in RPBE. These are too few for a pass.", "A lower arrangement may exist. A fragment that is no step's reactant has seldom had such a start.", "Of 161 random states and tops on covered faces, a search twice as long from another seed found one lower by over 0.1 eV for 29 (18%), by 1.12 eV at most, and only a higher one for 25. It found one for 1 of the 2 that had none.", "In 14 random cases with no spin in the narrower cells, VASP's r²SCAN+rVV10 gave the saddles' heights over their two ends within 0.008 eV of this program's on average (1.0% of their mean size), and 0.04 eV at worst."], "outcome": "The top is a saddle that was converged on DFT's forces, with a negative curvature along its mode. DFT relaxations from its two sides gave the structures before and after it. Those could stop at 0.05 eV/Å, so either may be a shelf and no true minimum.", "top_above_the_reactants_eV": {"covered": {"rev-vdW-DF2": 1.4, "r²SCAN+rVV10": 1.51, "optB88-vdW": 1.46, "RPBE": 1.5, "range": "0.11 eV, 7% of their mean size (0.11 eV without RPBE)"}, "clean": {"rev-vdW-DF2": 1.32, "r²SCAN+rVV10": 1.42, "optB88-vdW": 1.39, "RPBE": 1.39}}, "rise_of_the_top_from_the_clean_face_eV": {"rev-vdW-DF2": 1.52, "r²SCAN+rVV10": 1.64, "optB88-vdW": 1.5, "RPBE": 1.82, "range": "0.32 eV, 20% of their mean size (0.14 eV without RPBE)", "signs": "agree"}, "rates": {"about": "By transition-state theory, at kT/h over the highest in free energy of the top and the two sides, with no tunnelling, diffusion or count of equivalent paths. Where two fragments meet, a constant is per site, and is to be multiplied by both coverages. The adsorbate's atoms vibrate harmonically on a rigid slab, with imaginary modes and those under 50 cm⁻¹ raised to that, which understates the entropy of what is loosely bound. They leave out the layer's own vibrations and the entropy of its arrangements. The products apart have no energy here, so no rise to them is counted.", "°C": [200, 300, 400], "forward": {"rev-vdW-DF2_zero_point_change_to_the_top_eV": -0.12, "rev-vdW-DF2_prefactor_over_the_top_at_300_°C_per_s": "2.5e+12", "log10_rate_constant_per_s": {"rev-vdW-DF2": [-1.3, 1.1, 2.8], "r²SCAN+rVV10": [-2.4, 0.2, 2.0], "optB88-vdW": [-1.9, 0.6, 2.4], "RPBE": [-2.3, 0.3, 2.1], "range": [1.1, 0.9, 0.8], "range_without_RPBE": [1.1, 0.9, 0.8]}}}, "in_rev-vdW-DF2": {"apart": {"Ru(Me-amd)2(CO)2*": "Ru to 2 Ru; N to 1 Ru (×3); N to 2 Ru; C to 1 Ru", "O*": "O to 3 Ru"}, "along_the_path": {"before": {"eV_against_the_top_on_the_structures_mesh": -1.08, "parting_C17–H18_Å": 1.12, "forming_H18–O36_Å": 3.23, "bonded": "Ru to 2 Ru; N to 1 Ru (×3); H to 1 Ru; N to 2 Ru; C to 1 Ru; O to 3 Ru"}, "top": {"eV_against_the_top_on_the_structures_mesh": 0.0, "parting_C17–H18_Å": 1.35, "forming_H18–O36_Å": 1.36, "bonded": "Ru to 2 Ru; N to 1 Ru (×3); C to 1 Ru (×2); N to 2 Ru; O to 2 Ru"}, "after": {"eV_against_the_top_on_the_structures_mesh": -0.92, "parting_C17–H18_Å": 2.36, "forming_H18–O36_Å": 0.98, "bonded": "Ru to 2 Ru; N to 1 Ru (×3); C to 1 Ru (×2); N to 2 Ru; O to 2 Ru"}}, "at_the_top": {"bonds_to_the_slab_Å": {"Ru1–Ru(s)": [2.76, 2.8], "N6–Ru(s)": [2.13], "N12–Ru(s)": [2.19], "C17–Ru(s)": [2.4], "N21–Ru(s)": [2.12, 2.19], "N27–Ru(s)": [2.16], "C34–Ru(s)": [2.08], "O36–Ru(s)": [2.0, 2.01]}, "own_bonds_Å": {"C2–N6": 1.47, "N6–C7": 1.32, "C7–C8": 1.51, "Ru1–N12": 2.19, "C7–N12": 1.4, "N12–C13": 1.49, "C17–H18": 1.35, "C17–N21": 1.47, "Ru1–C22": 2.15, "N21–C22": 1.42, "C22–C23": 1.5, "Ru1–N27": 2.18, "C22–N27": 1.38, "N27–C28": 1.47, "Ru1–C32": 1.86, "C32–O33": 1.17, "Ru1–C34": 2.01, "C34–O35": 1.19}, "bader_charge_e": -1.3, "bader_charges_e": {"Ru1": 0.72, "C2": 0.3, "N6": -1.09, "C7": 0.94, "C8": 0.02, "N12": -1.01, "C13": 0.29, "C17": 0.04, "N21": -0.98, "C22": 0.67, "C23": 0.03, "N27": -1.01, "C28": 0.31, "C32": 0.86, "O33": -1.13, "C34": 0.73, "O35": -1.09, "O36": -0.86}, "work_function_eV": {"the_layer_alone": 5.69, "with_it": 4.6}, "wavenumbers_cm-1": "1450i 45 65 74 88 97 106 120 135 143 147 157 179 189 213 221 223 232 238 242 263 268 280 289 312 314 360 364 377 379 394 403 412 426 444 455 466 468 490 517 519 529 540 551 555 575 602 603 639 768 781 915 938 992 1002 1005 1008 1055 1068 1070 1078 1082 1087 1093 1106 1114 1125 1201 1233 1259 1317 1347 1355 1373 1381 1389 1392 1406 1418 1419 1421 1426 1436 1438 1445 1451 1454 1492 1511 1752 1921 2910 2918 2921 2921 2937 2962 2975 2988 2996 2999 3012 3013 3018 3036 3077 3078 3109", "to_the_nearest_spectators_Å": ["H16–O(l) 2.35", "H3–O(l) 2.52", "H5–O(l) 2.55"], "structure_Å": "Ru1 0.00 0.00 2.33; C2 -3.60 2.69 2.82; H3 -4.45 2.20 2.32; H4 -3.56 2.32 3.85; H5 -3.80 3.77 2.83; N6 -2.37 2.39 2.07; C7 -1.23 2.54 2.72; C8 -1.25 3.14 4.11; H9 -0.26 3.41 4.47; H10 -1.87 4.04 4.11; H11 -1.69 2.43 4.84; N12 -0.02 2.18 2.13; C13 1.18 2.75 2.79; H14 2.08 2.44 2.23; H15 1.32 2.38 3.81; H16 1.15 3.85 2.78; C17 -3.40 -0.61 2.16; H18 -4.64 -0.80 1.67; H19 -3.21 0.37 2.59; H20 -3.82 -1.27 2.94; N21 -2.17 -1.22 1.64; C22 -1.25 -1.73 2.60; C23 -1.80 -2.25 3.90; H24 -2.42 -3.13 3.68; H25 -0.99 -2.56 4.58; H26 -2.40 -1.51 4.42; N27 -0.05 -2.16 2.07; C28 0.83 -2.97 2.93; H29 0.89 -2.57 3.95; H30 1.84 -2.96 2.50; H31 0.47 -4.01 2.95; C32 0.20 0.10 4.18; O33 0.34 0.16 5.34; C34 1.98 -0.10 2.03; O35 2.91 -0.14 2.77; O36 -5.90 -1.30 1.55; Ru(s) -1.29 -0.22 -0.10; Ru(s) 1.54 -0.14 -0.01; Ru(s) -2.58 2.19 -0.05; Ru(s) 0.11 2.17 -0.05; Ru(s) -3.94 -0.15 -0.13; Ru(s) -2.55 -2.46 -0.04; Ru(s) 0.17 -2.50 -0.06; Ru(s) -5.37 -2.45 -0.02; Ru(s) -6.59 -0.22 0.02; O(l) 0.19 5.25 1.16; O(l) -6.57 2.94 1.18; O(l) -2.68 5.35 1.17"}}, "notes": ["Some of the clean face's values are from a cell of another width."], "run_times": ["a search for a fragment's layers with the learned potential PET-MAD (137 atoms): 3,325 s on 16 vCPUs (AMD EPYC).", "anneals by molecular dynamics, and relaxations with a learned potential, and not DFT (108 atoms): 91 s on one shared H100.", "relaxations with a learned potential, and not DFT (108 atoms): 1 s on one shared H100.", "rev-vdW-DF2 relaxation of a slab in our DFT code, 4 runs (108 atoms): 76 to 169 s each on 16 vCPUs (AMD EPYC).", "rev-vdW-DF2 single point on a slab in our DFT code, with a search for lower electronic states, 4 runs (108 to 144 atoms): 48 to 968 s each on 16 vCPUs (AMD EPYC).", "a search for a fragment's poses with the learned potential PET-MAD (135 atoms): 962 s on 16 vCPUs (AMD EPYC).", "a search for a step's saddles with the learned potential PET-MAD, 4 runs (136 to 144 atoms): 506 to 3,171 s each on 16 vCPUs (AMD EPYC, Intel Xeon).", "a search for a fragment's poses among spectators with the learned potential PET-MAD (143 atoms): 2,121 s on 16 vCPUs (AMD EPYC).", "rev-vdW-DF2 search for a saddle and its ends in our DFT code, with the learned potential PET-MAD choosing the steps, 2 runs (144 atoms): 1,543 to 3,591 s each on 16 vCPUs (AMD EPYC).", "r²SCAN+rVV10 single point on a slab in our DFT code, with a search for lower electronic states, 2 runs (108 to 144 atoms): 356 to 403 s each on 16 vCPUs (AMD EPYC).", "optB88-vdW single point on a slab in our DFT code, with a search for lower electronic states, 2 runs (108 to 144 atoms): 111 to 156 s each on 16 vCPUs (AMD EPYC).", "RPBE single point on a slab in our DFT code, with a search for lower electronic states, 2 runs (108 to 144 atoms): 74 to 106 s each on 16 vCPUs (AMD EPYC).", "rev-vdW-DF2 force constants of an adsorbate by finite differences in our DFT code, 6 runs (144 atoms): 1,479 to 5,014 s each on 16 vCPUs (AMD EPYC, Intel Xeon)."]}